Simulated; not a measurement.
{"formula": "BaTmCo4O7", "space_group": "P1", "property": "orbital make-up of the electronic states", "method": {"name": "r²SCAN+U (U = 2.3 eV on Co), with Löwdin's projections of the states", "program": "our DFT code", "known_error": "In our tests on eleven compounds of Cr to Ni, VASP's U, which acts on other orbitals than our DFT code's, gave the d states 1 to 9 points more of the valence edge, in one made the lowest empty state another band's, and moved the d states' centre up by up to 0.4 eV and the anion's p down by up to 0.6 in the five where those were compared, while another choice of orbitals often changes a share by 10 to 60% of itself."}, "notes": ["Our DFT code projects the states on free atoms' orbitals, made orthogonal by Löwdin's method, and our own script averages over energy, so counts and shares are approximate.", "A shell's centre is the mean energy of the middle 80% of its filled states, over all its element's atoms, and its marks are the means around their 10% and 90% points. Its count includes its share of the bonds, so a formally empty shell has one too.", "What a shell has below the lowest energy that is counted, as in the 2s bands of N, O and F, is left out, so its count can be short.", "Energies are from the valence-band top, and states are counted down to −12 eV, or −17 for Ba 5p. A shell may have gaps between its marks, so its centre is a mean and needn't be a level. Weight in a distant band can pull a mark far out, and the centre too.", "The U lowers the filled states of the shell that it acts on and raises the empty ones, so these figures depend on its size.", "The shares of the highest filled and the lowest empty state are means over any states that are degenerate with them. Those within 0.3 eV can differ, since a flatter band nearby can outweigh that state.", "The rest of the states lies in shells that aren't named, such as most elements' outer s, or in no orbital, as between the atoms. Most metals' empty p shells aren't projected on, so their neighbours' counts and shares take in part of that weight.", "The empty d shell of Ba is projected on for the shares, and not for the counts.", "The d shells of Ba and Tm are wide enough to take in part of the neighbours' states, so their weight in the filled states can be too high.", "These states are calculated without spin–orbit coupling, which would split Ba 5p.", "The remaining notes are on the crystal's structure and ground state.", "Tm is calculated as trivalent, with its 4f electrons held in the core, so their moment and levels are left out. Its PAW file is pslibrary's, regenerated with an added f projector that was set by agreement with VASP.", "Tm's empty 4f level may really lie below the conduction band, and narrow the gap.", "In our tests on oxides, the gap in r²SCAN with a U missed measured ones by 0.5 eV on average, and was about as often too wide as too narrow.", "r²SCAN+U can choose the wrong magnetic order, or give one to a crystal that really has none.", "With a U, an order of the d orbitals can distort a crystal far more than it really does."], "caution": "The crystal's structure or ground state is in some doubt; see the notes after the results.", "structure": {"cell": {"a": 6.261, "b": 6.269, "c": 10.239, "alpha": 90.42, "beta": 90.29, "gamma": 119.84}, "sites": [["Ba", "1a", 0, 0, 0], ["Ba", "1a", 0.3286, 0.6712, 0.5043], ["Tm", "1a", 0.002, 0.996, 0.6235], ["Tm", "1a", 0.3235, 0.679, 0.1242], ["Co", "1a", 0.012, 0.4918, 0.8132], ["Co", "1a", 0.3229, 0.1594, 0.3143], ["Co", "1a", 0.4846, 0.9973, 0.8141], ["Co", "1a", 0.5114, 0.5213, 0.8203], ["Co", "1a", 0.6588, 0.338, 0.5615], ["Co", "1a", 0.6691, 0.3325, 0.0627], ["Co", "1a", 0.8156, 0.6837, 0.3144], ["Co", "1a", 0.8526, 0.1856, 0.3165], ["O", "1a", 0.0023, 0.4374, 0.0019], ["O", "1a", 0.1347, 0.8364, 0.2314], ["O", "1a", 0.1596, 0.8127, 0.7372], ["O", "1a", 0.1806, 0.3681, 0.269], ["O", "1a", 0.2035, 0.3433, 0.7459], ["O", "1a", 0.3263, 0.1063, 0.5], ["O", "1a", 0.4386, 0.0013, 0.0008], ["O", "1a", 0.5488, 0.5536, 0.0013], ["O", "1a", 0.6608, 0.8714, 0.2527], ["O", "1a", 0.6655, 0.3441, 0.7557], ["O", "1a", 0.6705, 0.3368, 0.2562], ["O", "1a", 0.6911, 0.8518, 0.7663], ["O", "1a", 0.7676, 0.671, 0.5018], ["O", "1a", 0.8768, 0.2136, 0.5013]], "relaxed_in": "r²SCAN+U (U = 2.3 eV on Co)", "starting_structure": "a calculated one from the Open Quantum Materials Database"}, "values": {"filled_shells": {"Ba 5p": {"electrons_per_atom": 5.9, "centre_eV": -12.08, "lower_mark_eV": -12.2, "upper_mark_eV": -11.7}, "Tm 5d": {"electrons_per_atom": 1.2, "centre_eV": -3.7, "lower_mark_eV": -5.5, "upper_mark_eV": -1.3}, "Co 3d": {"electrons_per_atom": 7.1, "centre_eV": -3.27, "lower_mark_eV": -6.4, "upper_mark_eV": -0.6}, "O 2p": {"electrons_per_atom": 5.2, "centre_eV": -3.32, "lower_mark_eV": -5.5, "upper_mark_eV": -1.0}}, "shares_within_0.3_eV_of_the_valence_band_top_percent": {"Co 3d": 61, "O 2p": 36, "Tm 5d": 1, "Ba 5d": 1, "the rest": 2}, "shares_within_0.3_eV_of_the_conduction_band_bottom_percent": {"Co 3d": 78, "O 2p": 18, "Tm 5d": 1, "Ba 5d": 1, "the rest": 2}, "shares_of_the_highest_filled_state_percent": {"Co 3d": 53, "O 2p": 44, "Tm 5d": 1, "the rest": 2}, "shares_of_the_lowest_empty_state_percent": {"Co 3d": 80, "O 2p": 15, "Tm 5d": 1, "Ba 5d": 1, "the rest": 2}}, "ground_state": {"method": "r²SCAN+U", "program": "our DFT code", "energy_above_hull_meV_per_atom": 3, "magnetic_order_without_4f_moments": "ferrimagnetic", "kind_of_order_is_decided_in_this_method": false}, "notes_on_the_results": {"notes": ["The highest energy at which Ba 5p holds most of the states is −11.89 eV, and the next band begins 4.65 eV above that.", "The remaining notes are on the crystal's structure and ground state.", "The crystal's relaxation began in space group Cc with 26 atoms in the primitive cell, and didn't keep that symmetry.", "The magnetic order is undecided, since the lowest states are too close to rank with confidence. Its opposed Co moments are equal, as in an antiferromagnet, and it counts as ferrimagnetic only because no symmetry relates their sites.", "The electrons with a U may settle in several states, and this is the lowest that a search found in this cell."]}, "run_times": {"this_property": ["Our DFT code, r²SCAN+U single point with density of states, 2 runs (26 atoms, 108 k-points, 600-point k-mesh for the density of states, spin-polarised): 10 min each on 16 vCPUs (AMD EPYC).", "Of these, the runs added for the analysis of the shells (methods run: r²SCAN+U) used 2.8 vCPU-hours.", "Of these, the runs added for the analysis of the band edges (methods run: r²SCAN+U) used 2.7 vCPU-hours.", "A calculation may also rest on runs that weren't added for it."]}}